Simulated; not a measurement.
{"formula": "Er2Ti3Si4", "space_group": "P4_12_12", "property": "plasma frequency and Fermi velocity", "method": {"name": "r²SCAN", "program": "Our DFT code and BoltzTraP2 26.3.1", "known_error": "In our tests on 28 metals, its plasma frequencies missed the measured ones by 13% in the median and were mostly too high, most of all in the magnets Fe and FeSn, at 1.7 and 2.6 times the measured."}, "notes": ["BoltzTraP2 interpolated the bands from 105 irreducible k-points. The sums over the Fermi surface are at 300 K, without spin–orbit coupling. The plasma frequency is Drude's, unscreened. All electrons are taken to have one mean free path λ, which isn't calculated. Correlations that make electrons heavier are left out.", "These are the figures of the magnetic order that is given, and can change much with that order.", "The remaining notes are on the crystal's structure and ground state.", "Er is calculated as trivalent, with its 4f electrons held in the core, so their moment and levels are left out. Its PAW file is pslibrary's, regenerated with an added f projector that was set by agreement with VASP."], "caution": "The crystal's structure or ground state is in some doubt; see the notes after the results.", "values": {"plasma_frequency_eV": 1.72, "rms_fermi_velocity_1e5_m_per_s": 1.82, "resistivity_times_mean_free_path_1e-16_ohm_m2": 32.4, "lowest_plasma_frequency_eV": 1.3, "highest_plasma_frequency_eV": 1.9, "resistivity_times_mean_free_path_along_best_axis_1e-16_ohm_m2": 27.2, "resistivity_times_mean_free_path_along_worst_axis_1e-16_ohm_m2": 52.5, "spin_polarisation_of_current_percent": 12}, "structure": {"cell": {"a": 7.01, "c": 12.856}, "sites": [["Er", "8b", 0.0005, 0.3408, 0.0337], ["Ti", "4a", 0.672, 0.672, 0], ["Ti", "8b", -0.0077, 0.8478, 0.1243], ["Si", "8b", 0.0473, 0.7087, 0.9358], ["Si", "8b", 0.1311, 0.2044, 0.8171]], "relaxed_in": "r²SCAN", "starting_structure": "a measured one from the Crystallography Open Database"}, "ground_state": {"method": "r²SCAN", "program": "our DFT code", "energy_above_hull_meV_per_atom": 0, "magnetic_order_without_4f_moments": "ferromagnetic"}, "notes_on_the_results": {"notes": ["The plasma frequency is 1.90 eV in the ab plane and 1.30 along c, with a root mean square of 1.72.", "The resistivity times λ is 27.2 × 10⁻¹⁶ Ω m² in the ab plane and 52.5 along c, with a harmonic mean of 32.4.", "The mean plasma frequency is 1.29 eV for the majority spin and 1.14 eV for the minority spin, which add in squares. In these sums the two spins have 0.30 and 0.30 states per eV and atom, with root-mean-square velocities of 1.91 and 1.71 × 10⁵ m/s. With one relaxation time, the current's spin polarisation is 12%, in favour of the majority spin.", "The remaining notes are on the crystal's structure and ground state.", "DFT often gives a metal weak moments, outside its 4f shells, that the real one lacks, so this one's may not be real. In the real crystal, ordered 4f spins can induce such weak moments, and set their order."]}, "run_times": {"this_property": ["Our DFT code, r²SCAN single point with band energies, 5 runs (36 atoms, 144 k-points, spin-polarised): from 84 s (bands at 24 k-points) to 8.0 min (bands at 320 k-points) on 16 vCPUs (AMD EPYC), summing to 21 min.", "BoltzTraP2, band interpolation and Boltzmann transport, 3 runs (36 atoms, 34 bands): from 4 s (24 irreducible k-points) to 5 s (105 irreducible k-points) on 4 vCPUs (AMD EPYC), summing to 14 s.", "Together these used 5.6 vCPU-hours."]}}